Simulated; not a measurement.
{"formula": "Ca3MnN3", "space_group": "P6_3/m", "property": "band gap", "method": {"name": "HSE06, without phonons or spin–orbit coupling", "program": "dft", "known_error": "In our tests on 44 magnetic insulators of 3d metals, HSE06 missed the measured gap, mostly an edge of absorption, by 0.7 eV on average, and was usually too wide."}, "notes": ["HSE06 can hold up moments and open a false gap in a compound that is really a metal, as many with one d electron or a mixed valence are.", "The remaining notes are on the crystal's structure and ground state.", "r²SCAN can choose the wrong magnetic order, or give one to a crystal that really has none."], "caution": "The crystal's structure or ground state is in some doubt; see the notes after the results.", "structure": {"cell": {"a": 7.161, "c": 5.005}, "sites": [["Ca", "6h", 0.3665, 0.0947, 0.25], ["Mn", "2c", "1/3", "2/3", 0.25], ["N", "6h", 0.1118, 0.7116, 0.25]], "relaxed_in": "r²SCAN", "starting_structure": "a calculated one from the Open Quantum Materials Database"}, "values": {"band_gap_eV": 1.33, "gap_type": "indirect", "valence_top_at": "H", "conduction_bottom_at": "K", "least_direct_gap_eV": 1.43, "least_direct_gap_at": "K"}, "ground_state": {"method": "r²SCAN", "program": "dft", "energy_above_hull_meV_per_atom": 24, "band_gap_eV": 0.27, "magnetic_order": "antiferromagnetic"}, "notes_on_the_results": {"notes": ["The remaining notes are on the crystal's structure and ground state.", "The crystal lies 24 meV per atom above another structure of this formula, one from the Materials Project in space group Cmcm.", "Calculated moments can open a gap as narrow as this crystal's in one that is really a metal, as r²SCAN's do in TaSe₂, though a real gap may also be wider."]}, "run_times": {"this_property": ["HSE06 single point with band energies (14 atoms, 36 k-points, bands at 3 k-points, spin-polarised): 52 s on 16 vCPUs (AMD EPYC)."]}}